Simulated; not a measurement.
{"formula": "La2Ni9Sb", "space_group": "Cmmm", "property": "electric field gradients and quadrupole couplings", "method": {"name": "r²SCAN", "program": "our DFT code", "known_error": "In our tests on 74 crystals, none a known magnet or with a U, 83 quadrupole couplings lay typically 10% from the measured ones, but small ones can be far off, and in four salts with nearly degenerate d orbitals Fe's Mössbauer splittings were mostly 1.6 to 3 times too large."}, "notes": ["The gradients are for atoms at rest. Vzz is the tensor's principal value of largest size. A coupling is the size of eQVzz/h, for the isotope's tabulated quadrupole moment Q (Stone, IAEA, INDC(NDS)-0833, 2021). A site's number counts its element's sites in the structure's order.", "Spin–orbit coupling is left out, which can move the gradients at and beside Sb. In our tests it moved some heavy elements' by next to nothing, and Bi's in Bi₂Se₃ by over half.", "The gradient at Ni1, Ni2, Ni3 and Ni4 is less sure than the known error says. In our repeats of gradients over 0.3 × 10²¹ V/m² that passed our other checks, our DFT code's and VASP's sizes differed by over a quarter at 17 of 48 sites of Ni and 12 of 44 of Ir, against 4% of all others.", "The gradients are those of the magnetic state, whose order, uneven filling of the orbitals or slight distortion can give a site a gradient or an asymmetry that the structure's symmetry forbids. Where it makes a site's atoms differ, the largest is given. An NQR line leaves out the hyperfine field of that order, which would split it."], "caution": "Some of these results are doubtful; see the notes after them.", "values": {"sites": {"La": {"Vzz_1e21_V_per_m2": 8.08, "asymmetry": 0.11, "isotope": "139La", "quadrupole_coupling_size_MHz": 40.2, "highest_NQR_line_MHz": 8.61}, "Ni1": {"Vzz_1e21_V_per_m2": -2.28, "asymmetry": 0.4, "isotope": "61Ni", "quadrupole_coupling_size_MHz": 8.93, "highest_NQR_line_MHz": 4.58}, "Ni2": {"Vzz_1e21_V_per_m2": -2.88, "asymmetry": 0.54, "isotope": "61Ni", "quadrupole_coupling_size_MHz": 11.3, "highest_NQR_line_MHz": 5.91}, "Ni3": {"Vzz_1e21_V_per_m2": 1.76, "asymmetry": 0.29, "isotope": "61Ni", "quadrupole_coupling_size_MHz": 6.88, "highest_NQR_line_MHz": 3.49}, "Ni4": {"Vzz_1e21_V_per_m2": 1.84, "asymmetry": 0.14, "isotope": "61Ni", "quadrupole_coupling_size_MHz": 7.22, "highest_NQR_line_MHz": 3.62}, "Sb": {"Vzz_1e21_V_per_m2": -5.18, "asymmetry": 0.88, "Vzz_axis": "along a", "isotope": "121Sb", "quadrupole_coupling_size_MHz": 68.0, "highest_NQR_line_MHz": 18.3}}}, "structure": {"cell": {"a": 5.05, "b": 8.715, "c": 8.091}, "sites": [["La", "4k", 0, 0, 0.2308], ["Ni", "2b", 0.5, 0, 0], ["Ni", "4e", 0.25, 0.25, 0], ["Ni", "4f", 0.25, 0.25, 0.5], ["Ni", "8n", 0, 0.3242, 0.2418], ["Sb", "2c", 0.5, 0, 0.5]], "relaxed_in": "r²SCAN", "starting_structure": "a calculated one, made by putting other elements into a structure from the Materials Project or the Crystallography Open Database and relaxing it with the learned potential PET-OMat"}, "ground_state": {"method": "r²SCAN", "program": "our DFT code", "energy_above_hull_meV_per_atom": 70, "magnetic_order": "ferromagnetic", "kind_of_order_is_decided_in_this_method": false}, "notes_on_the_results": {"notes": ["By Löwdin's projections, Sb's p orbital along the axis of Vzz holds 1.25 electrons, and the two across it 1.22 each on average. These counts move charge from anions to cations, so they compare only between sites with like neighbours, and to about 0.03 electron. In our tests an imbalance of under 0.2 electron followed the gradient poorly.", "At La, Ni1, Ni2, Ni3 and Ni4, a coarser mesh of k-points may change the gradient by up to a quarter, or by 0.04 × 10²¹ V/m² where it is small.", "Where the asymmetry is near 1, Vzz's sign and axis say little.", "The remaining notes are on the crystal's structure and ground state.", "The magnetic order is undecided, since the lowest states are too close to rank with confidence. DFT often gives a metal weak moments that the real one lacks, so this one's may not be real."]}, "run_times": {"this_property": ["Our DFT code, r²SCAN single point with electric field gradients, 2 runs (12 atoms, spin-polarised): 56 s (480 k-points) and 2.4 min (1,024 k-points) on 16 vCPUs (Intel Xeon).", "Our DFT code, r²SCAN single point (12 atoms, 480 k-points, spin-polarised): 2.0 min on 16 vCPUs (Intel Xeon).", "Together these used 86 vCPU-minutes."]}}